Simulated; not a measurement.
{"formula": "AgAl11O17", "space_group": "Cmcm", "property": "band gap", "method": {"name": "HSE06, without phonons or spin–orbit coupling, but for the values that name the coupling", "program": "dft", "known_error": "In our tests on crystals other than halides to which it gave 4 to 6 eV, HSE06 missed 14 measured band gaps by 0.4 eV on average, nearly always too narrow, and 28 edges of absorption by as much, either way."}, "notes": ["HSE06's band edges were sought on its k-mesh, at points where the ground state's bands lie at or near their edges, and where its own levels pointed to a narrower gap. So a place that symmetry doesn't fix is usually taken from those bands, and is only rough.", "Coordinates of k are in the reciprocal axes of the conventional cell."], "values": {"band_gap_eV": 5.0, "gap_type": "indirect", "valence_top_at": "near k = (0.5, 0, 0)", "conduction_bottom_at": "Γ", "least_direct_gap_eV": 5.06, "least_direct_gap_at": "Γ", "band_gap_with_spin_orbit_eV": 4.93}, "structure": {"cell": {"a": 5.593, "b": 9.699, "c": 22.574}, "sites": [["Ag", "4c", 0, 0.2796, 0.25], ["Al", "4a", 0, 0, 0], ["Al", "8f", 0, 0.1674, 0.1061], ["Al", "8f", 0, 0.3332, 0.6756], ["Al", "8f", 0, 0.3331, 0.5248], ["Al", "16h", 0.2485, 0.4167, 0.1072], ["O", "4c", 0, 0.675, 0.25], ["O", "8f", 0, 0.0007, 0.1413], ["O", "8f", 0, 0.1572, 0.5502], ["O", "8f", 0, 0.3335, 0.0554], ["O", "8f", 0, 0.4987, 0.1451], ["O", "16h", 0.2352, 0.0792, 0.0496], ["O", "16h", 0.244, 0.2514, 0.1461]], "relaxed_in": "r²SCAN", "starting_structure": "a calculated one from the Materials Project"}, "ground_state": {"method": "r²SCAN", "program": "dft", "energy_above_hull_meV_per_atom": 44, "band_gap_eV": 3.75, "magnetic_order": "none"}, "notes_on_the_results": {"notes": ["The gap with spin–orbit coupling is HSE06's, less the 0.07 eV that the coupling takes from the gap in r²SCAN on this structure."]}, "run_times": {"this_property": ["HSE06 single point with band energies (58 atoms, 12 k-points, bands at 4 k-points): 75 s on 16 vCPUs (Intel Xeon).", "r²SCAN+SOC single point with band energies (58 atoms, 16 k-points, with a search for the band edges over many further k-points): 46 s on 16 vCPUs (Intel Xeon).", "Together these used 32 vCPU-minutes.", "Of these, the runs added for a study of the band edges with spin–orbit coupling (methods run: r²SCAN+SOC) used 12 vCPU-minutes.", "A calculation may also rest on runs that weren't added for it."]}}